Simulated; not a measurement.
{"formula": "Ti3Ta2Nb3", "space_group": "Immm", "property": "magnetic moments under pressure", "method": {"name": "r²SCAN, from cells of slightly less and more volume with the shape and atoms relaxed, at 0 K", "program": "dft", "known_error": "In our tests of r²SCAN on three strongly magnetic metals, the net moment's fall with pressure was within 12% of the measured one in two of them, but three times too small in YFe₂, and in 29 crystals whose d ln m/d ln V was 1 or more, another meta-GGA found no magnetic order in half, and typically differed by a factor of two in the rest."}, "notes": ["The values leave out spin–orbit coupling.", "The remaining notes are on the crystal's structure and ground state.", "r²SCAN can give a metal moments that are too large, or that the real one lacks, and can choose the wrong order."], "caution": "The crystal's structure or ground state is in some doubt; see the notes after the results.", "structure": {"cell": {"a": 3.316, "b": 4.675, "c": 18.379}, "sites": [["Ti", "2a", 0, 0, 0], ["Ti", "4j", 0.5, 0, 0.3735], ["Ta", "4i", 0, 0, 0.2471], ["Nb", "2c", 0.5, 0.5, 0], ["Nb", "4j", 0.5, 0, 0.1244]], "relaxed_in": "r²SCAN", "starting_structure": "a calculated one from the Alexandria database"}, "values": {"log_moment_slope_with_log_volume": 6.45, "hydrostatic_bulk_modulus_GPa": 128}, "ground_state": {"method": "r²SCAN", "program": "dft", "energy_above_hull_meV_per_atom": 79, "magnetic_order": "antiferromagnetic"}, "notes_on_the_results": {"notes": ["With 2% less and more volume (steps of 0.02 in ln V), and the shape and atoms relaxed, in the same magnetic order, the pressure changes by +2.61 and −2.52 GPa, which is a bulk modulus of 128 GPa. Each 1% of volume changes a by 0.38%, b by 0.52% and c by 0.10%.", "The integral of the spin density's size, which is 0.55 μB per atom, changes by −14.26% when squeezed and by +11.56% when stretched, so d ln m/d ln V is 6.45.", "The remaining notes are on the crystal's structure and ground state.", "In its magnetic order, a distortion strains the crystal by up to 1.1%, which is averaged out in the structure that is given."]}, "run_times": {"this_property": ["r²SCAN relaxation in a fixed cell, 9 runs (16 atoms, 360 k-points, spin-polarised): from 1.9 min (3 steps) to 3.9 min (4 steps) on 16 vCPUs, summing to 26 min."]}}